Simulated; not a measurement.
{"formula": "BaMgAg2", "space_group": "Pmmn", "property": "electric field gradients and quadrupole couplings", "method": {"name": "r²SCAN", "program": "dft", "known_error": "In our tests on 74 crystals, 83 quadrupole couplings of various elements lay typically 10% from the measured ones, and within 25% four times in five, though small ones can be far off."}, "notes": ["The gradients are for atoms at rest. Vzz is the tensor's principal value of largest size. A coupling is the size of eQVzz/h, for the isotope's tabulated quadrupole moment Q (Stone, IAEA, INDC(NDS)-0833, 2021)."], "caution": "Some of these results are doubtful; see the notes after them.", "structure": {"origin_choice": 2, "cell": {"a": 4.849, "b": 7.57, "c": 6.271}, "sites": [["Ba", "2a", 0.25, 0.25, 0.1389], ["Mg", "2b", 0.25, 0.75, 0.3663], ["Ag", "4e", 0.25, 0.0568, 0.6222]], "relaxed_in": "r²SCAN", "starting_structure": "a calculated one from the Alexandria database"}, "values": {"sites": {"Ba": {"Vzz_1e21_V_per_m2": -5.25, "asymmetry": 0.3, "isotope": "137Ba", "quadrupole_coupling_size_MHz": 30.0, "highest_NQR_line_MHz": 15.2}, "Mg": {"Vzz_1e21_V_per_m2": 1.76, "asymmetry": 0.37, "Vzz_axis": "along c", "isotope": "25Mg", "quadrupole_coupling_size_MHz": 8.47, "highest_NQR_line_MHz": 2.48}, "Ag": {"Vzz_1e21_V_per_m2": 9.25, "asymmetry": 0.16}}}, "ground_state": {"method": "r²SCAN", "program": "dft", "energy_above_hull_meV_per_atom": 26, "magnetic_order": "none"}, "notes_on_the_results": {"notes": ["At Ba and Ag, a coarser mesh of k-points may change the gradient by up to a quarter, or by 0.04 × 10²¹ V/m² where it is small.", "The remaining notes are on the crystal's structure and ground state.", "Another structure of this formula, one from Alexandria in space group R-3m, lies 21 meV per atom below the crystal."]}, "run_times": {"this_property": ["r²SCAN single point with electric field gradients, 2 runs (8 atoms): 14 s (840 k-points) and 22 s (1,728 k-points) on 16 vCPUs (AMD EPYC)."]}}